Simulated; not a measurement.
{"what": "The passage of one Cl atom through graphene with a divacancy whose 4 rim atoms each carry one H.", "series": ["Non-metal atoms through graphene with a divacancy whose 4 rim atoms each carry one H (the atom changes)", "Cl atoms through openings in graphene (the opening changes)"], "method": "Plane-wave PAW DFT in VASP 6.6.1, with Gaussian smearing of 0.05 eV, and a correction of the energy for the cell's dipole. Structures, and every value that names no other method, are from r²SCAN+rVV10 on a shifted 2×2 k-mesh, at its own lattice constant. Structures, paths and vibrations are on quicker settings (450 eV, coarser grids and softer datasets), and the values under energies are single points at 500 eV. At each minimum and top the next lower total moment was tried too. So was the next higher, if the free guest and the empty sheet have that much, if moments were opposed, or if the gap for turning a spin was under 1.2 eV. Where a low-lying state had two or more unpaired electrons on separate atoms, one start with those opposed was tried as well. The values of HSE06+D3(BJ), rev-vdW-DF2, RPBE+D3(0) are single points at those structures, from r²SCAN+rVV10's lowest spin state and any of another total within 0.4 eV, and not their own minima or saddles. D3 is added by the library dftd3, with no three-body term. Each value under energies includes the change that r²SCAN+rVV10 gave on a shifted 4×4 k-mesh. The periodic cell is neutral, with one guest, and the sheet free-standing, with no substrate or field. Spin is collinear, with no spin–orbit coupling. Energies are static, with no zero-point or thermal terms, except where they say so.", "search": "The learned potential PET-MAD-S 1.6 proposed the structures: it dropped the atom on up to ten spots of each face (or of one, where they're alike) and put it at 16 random places in the sheet, all within 2.5 Å of the defect's middle, and relaxed 4 ways through, of which 1 had its minima relaxed in DFT. The minima and tops given here were then relaxed in r²SCAN+rVV10, with every atom free and the cell fixed, by our own optimiser. A hop's images were roughly relaxed across it, each with a spring to its proposed place, and its saddle was then converged with no spring. A saddle's order was tested only in the guest's own vibrations. The atom was also dropped into the widest channel in r²SCAN+rVV10 itself, and straight over the potential's best landing if that lay within the sheet and no other drop had reached it. The path is the lowest over all those hops, which may be joined through copies by symmetry. Hops that looked far lower than the highest weren't climbed. No path was tried on which the atom stays behind in place of one of the sheet's, or carries one away, so a lower route may exist.", "lab_check": "This kind missed its only measured barrier: r²SCAN+rVV10 gives 4.2 eV for H through flat graphene, four times the 1.0 eV that one lab infers for it (Sun et al., arXiv:1912.09220), perhaps of another process. H's binding to graphene is within 3% of a value inferred from its lifetime on graphite, and Si's bond in graphene's vacancy within 4% of its imaged length. Six of seven observed sites or moments are right. The exception is H on h-BN, which is seen on B in a thin film, and here rests unbonded. Nothing is checked for the chalcogenides, or for a barrier at a defect.", "known_errors": "The search can miss a lower path or minimum. Two random cases that were searched again, harder and from another seed, gave the same within 1 meV, which is too few to say how often. The cell's size is still untested for atoms. The other functionals are at the main one's lattice constant, so part of their spread is strain. In graphene and h-BN, RPBE gains about 0.8 eV for each Å by which the sheet's bonds lengthen in all, which can be most of a low barrier, and rev-vdW-DF2 a third of that. ", "definitions": "A minimum counts if the guest has pulled none of the sheet's atoms from its place and lies within 3.3 Å of the defect's axis, or else only where no other was found. A landing is the lowest such one that an atom dropped from that side relaxed into, which can lie within the sheet, or any lower one on the paths at over 0.5 Å from the middle on that side, if the way from there has the same top. A barrier is the path's top over that landing, so it leaves out the energy to get away again afterwards. The binding energy is the free atom's and the empty sheet's, less that of the deepest minimum that counts, which needn't lie on the path. A height is over the sheet's middle plane, as that lies about the atom. ", "empty_sheet": {"cell": "C70H4", "lattice_constant_A": 2.456, "faces_are_alike": true, "widest_straight_channel_radius_to_the_nuclei_A": 1.35, "buckling_A": 1.18, "cell_moment_muB": 0, "about": "It was relaxed from the lowest form that an earlier search, in our DFT code, had found from starts near the plain cut. One whose atoms have hopped to other sites could be lower.", "largest_move_as_the_opening_relaxed_A": 1.49}, "free_atom_moment_muB": {"r²SCAN+rVV10": 1.0, "HSE06+D3(BJ)": 1.0, "rev-vdW-DF2": 1.0, "RPBE+D3(0)": 1.0}, "outcome": "In r²SCAN+rVV10 the top lies 2.5 eV over the free atom, so a landed atom leaves the sheet more easily than it passes, unless leaving has as high a barrier, which wasn't calculated.", "energies": {"barrier_from_above_eV": {"r²SCAN+rVV10": 3.9, "HSE06+D3(BJ)": 3.97, "rev-vdW-DF2": 3.61, "RPBE+D3(0)": 3.74}, "binding_energy_eV": {"r²SCAN+rVV10": 1.35, "HSE06+D3(BJ)": 1.29, "rev-vdW-DF2": 1.45, "RPBE+D3(0)": 1.31}, "top_over_the_free_atom_eV": {"r²SCAN+rVV10": 2.55, "HSE06+D3(BJ)": 2.68, "rev-vdW-DF2": 2.15, "RPBE+D3(0)": 2.43}, "deepest_minimum_over_half_a_molecule_of_Cl₂_eV": {"r²SCAN+rVV10": -0.06, "HSE06+D3(BJ)": 0.03, "rev-vdW-DF2": -0.03, "RPBE+D3(0)": -0.01}, "top_over_half_a_molecule_of_Cl₂_eV": {"r²SCAN+rVV10": 3.84, "HSE06+D3(BJ)": 4.0, "rev-vdW-DF2": 3.57, "RPBE+D3(0)": 3.73}, "deepest_minimum_over_an_adatom_on_the_perfect_sheet_eV": {"r²SCAN+rVV10": -0.47, "HSE06+D3(BJ)": -0.61, "rev-vdW-DF2": -0.39, "RPBE+D3(0)": -0.32}, "top_over_an_adatom_on_the_perfect_sheet_eV": {"r²SCAN+rVV10": 3.43, "HSE06+D3(BJ)": 3.36, "rev-vdW-DF2": 3.22, "RPBE+D3(0)": 3.42}}, "agreement": {"barrier_from_above": "The 4 functionals span 0.36 eV (9% of r²SCAN+rVV10's value), and agree on the sign.", "binding_energy": "The 4 functionals span 0.16 eV (12% of r²SCAN+rVV10's value), and agree on the sign.", "top_over_the_free_atom": "The 4 functionals span 0.53 eV (21% of r²SCAN+rVV10's value), and agree on the sign."}, "the_guest's_vibrations_per_cm": {"about": "Harmonic, and negative where imaginary. The sheet is held still, so the top's lowest, which is taken as the one along the path, can be real. Those under about 100, or 200 for H, are within the noise.", "at_the_landing_from_above": [125, 130, 270], "at_the_top": [112, 329, 457]}, "what_zero_point_energy_would_add_to_the_barrier_eV": 0.02, "rates": {"about": "Passages a second of an atom at the upper landing, by harmonic transition-state theory with no tunnelling: the prefactor times exp(−barrier/kT). The prefactor has only the guest's own vibrations and zero-point energy, with the sheet held still and soft or imaginary modes taken as at least 50 cm⁻¹, so it's rough, by a factor of ten or more. It leaves out getting away on the far side, and the atom's leaving, pairing or etching the sheet by easier ways.", "at_25_C": {"log10_of_the_prefactor_per_s": 11.9, "log10_of_the_rate_per_s": {"r²SCAN+rVV10": -54.1, "HSE06+D3(BJ)": -55.2, "rev-vdW-DF2": -49.2, "RPBE+D3(0)": -51.4}, "spread_in_decades": 6.1}, "at_400_C": {"log10_of_the_prefactor_per_s": 11.9, "log10_of_the_rate_per_s": {"r²SCAN+rVV10": -17.3, "HSE06+D3(BJ)": -17.8, "rev-vdW-DF2": -15.1, "RPBE+D3(0)": -16.1}, "spread_in_decades": 2.7}}, "landing_from_above": {"height_A": 2.35, "nearest_neighbours_A": {"C": [1.91]}, "moment_in_the_guest's_paw_sphere_muB": 0.06, "guest_bader_charge_e": -0.32, "largest_move_of_a_sheet_atom_A": 0.36, "cell_moment_muB": {"r²SCAN+rVV10": 1.0, "HSE06+D3(BJ)": 1.0, "rev-vdW-DF2": 0.98, "RPBE+D3(0)": 1.0}}, "top_of_the_path": {"height_A": 0.28, "nearest_neighbours_A": {"C": [1.76]}, "moment_in_the_guest's_paw_sphere_muB": 0.04, "guest_bader_charge_e": -0.17, "largest_move_of_a_sheet_atom_A": 1.22, "cell_moment_muB": {"r²SCAN+rVV10": 1.0, "HSE06+D3(BJ)": 1.0, "rev-vdW-DF2": 0.94, "RPBE+D3(0)": 0.99}, "energy_of_deforming_the_sheet_alone_eV": 3.6}, "path": {"about": "From above to below, in r²SCAN+rVV10 on the quicker settings and the coarser mesh. Energies count from the landing from above, and the images' include the smearing's entropy. Images are only roughly relaxed, on springs, and can lie a few per cent over a saddle. Of two humps in a hop that mirror each other only one was climbed.", "steps": [{"minimum_eV": 0.21, "height_A": 2.66, "nearest_neighbours_A": {"H": [2.37, 2.38]}}, {"hop": "climbed", "top_eV": 3.86, "images_height_A": [2.66, 2.8, 2.98, 2.86, 2.6, 2.41, 2.41, 2.75, 2.4, 2.18, 1.95, 1.75, 1.41, 0.86, 0.28, -0.87, -1.44, -1.74, -2.19, -2.48, -2.76, -2.66], "images_eV": [0.21, 0.25, 0.35, 0.4, 0.34, 0.15, 0.11, 2.28, 1.46, 1.0, 0.72, 0.88, 1.6, 2.78, 3.86, 2.76, 1.61, 0.89, 1.2, 0.83, 0.26, 0.21], "images_cell_moment_muB": [1.0, 1.0, 1.0, 1.0, 1.0, 1.0, 1.0, 1.0, 1.0, 1.0, 1.0, 1.0, 1.0, 1.0, 1.0, 1.0, 1.0, 1.0, 1.0, 1.0, 1.0, 1.0], "its_dips_relaxed": [{"minimum_eV": 0.0, "height_A": 2.35, "nearest_neighbours_A": {"C": [1.91]}}, {"minimum_eV": 0.71, "height_A": 1.92, "nearest_neighbours_A": {"C": [1.79]}}]}, {"minimum_eV": 0.21, "height_A": -2.66, "nearest_neighbours_A": {"H": [2.37, 2.38]}}], "crosses_this_far_from_the_axis_A": 0.4}, "structures": {"about": "Cartesian positions in Å, from r²SCAN+rVV10, of the guest and then of 24 of the sheet's atoms about its way.", "cell": [[14.737, 0.0, 0.0], [-7.368, 12.762, 0.0], [0.0, 0.0, 14.0]], "empty": ["C -1.83 2.49 0.25", "C -0.62 1.86 0.59", "C -1.84 3.91 0.17", "C 0.62 -1.86 -0.59", "C 1.83 -2.49 -0.25", "C 1.92 0.40 0.59", "C 3.07 -0.34 0.25", "C 0.61 2.52 0.53", "C 1.87 1.79 0.53", "C 0.62 3.92 0.31", "C 3.05 -1.76 0.00", "C 3.08 2.50 0.31", "C -4.30 -0.36 -0.17", "C -3.08 -2.50 -0.31", "C -3.07 0.34 -0.25", "C -1.92 -0.40 -0.59", "C -3.05 1.76 0.00", "C -0.62 -3.92 -0.31", "C -1.87 -1.79 -0.53", "C -0.61 -2.52 -0.53", "H -1.03 0.14 -0.87", "H -0.64 0.82 0.87", "H 1.03 -0.14 0.87", "H 0.64 -0.82 -0.87"], "landing_from_above": ["Cl -0.85 2.11 2.83", "C -1.86 2.49 0.33", "C -0.64 1.89 0.95", "C -1.85 3.90 0.25", "C 0.62 -1.86 -0.58", "C 1.83 -2.49 -0.26", "C 1.92 0.39 0.58", "C 3.06 -0.34 0.22", "C 0.64 2.53 0.59", "C 1.86 1.79 0.50", "C 0.62 3.91 0.37", "C 3.05 -1.76 -0.02", "C 3.08 2.50 0.25", "C -4.30 -0.36 -0.14", "C -3.08 -2.49 -0.30", "C -3.06 0.34 -0.21", "C -1.91 -0.39 -0.53", "C -3.03 1.77 0.02", "C -0.62 -3.92 -0.32", "C -1.87 -1.78 -0.50", "C -0.61 -2.51 -0.52", "H -1.02 0.16 -0.80", "H -0.63 0.81 0.90", "H 1.05 -0.15 0.91", "H 0.64 -0.82 -0.86"], "top_of_the_path": ["Cl -0.43 -0.08 0.23", "C -1.83 2.53 0.60", "C -0.64 2.03 1.22", "C -1.83 3.92 0.34", "C 0.67 -1.94 -0.94", "C 1.83 -2.50 -0.36", "C 2.00 0.40 0.91", "C 3.07 -0.34 0.33", "C 0.64 2.59 0.93", "C 1.90 1.81 0.84", "C 0.63 3.94 0.49", "C 3.03 -1.75 -0.01", "C 3.08 2.50 0.44", "C -4.28 -0.35 -0.21", "C -3.08 -2.53 -0.57", "C -3.06 0.36 -0.14", "C -1.87 -0.36 -0.74", "C -3.02 1.74 0.26", "C -0.62 -3.96 -0.54", "C -1.87 -1.87 -0.82", "C -0.62 -2.58 -0.85", "H -1.65 0.10 -1.71", "H -0.74 1.29 2.00", "H 1.27 -0.18 1.45", "H 0.80 -1.02 -1.50"]}, "run_times": ["r²SCAN+rVV10 relaxations of the perfect sheet's unit in VASP, at eight lattice constants (2 atoms): 292 s on 8 vCPUs (AMD EPYC).", "r²SCAN+rVV10 relaxation in VASP, with any trials of other spin states, 9 runs (74 to 75 atoms): 1,056 to 14,350 s each on 16 vCPUs (AMD EPYC, Intel Xeon).", "a search for resting places and paths, by the learned potential PET-MAD-S 1.6 (75 atoms): 829 s on 8 vCPUs (AMD EPYC).", "r²SCAN+rVV10 relaxation of one image across its path, in VASP, 24 runs (75 atoms): 877 to 11,468 s each on 16 vCPUs (AMD EPYC, Intel Xeon).", "r²SCAN+rVV10 search for a saddle in VASP, with the guest's vibrations and any trials of other spin states there (75 atoms): 5,829 s on 16 vCPUs (AMD EPYC).", "single points in VASP, with any trials of other spin states, by r²SCAN+rVV10, rev-vdW-DF2, RPBE+D3(0), 3 runs (74 to 75 atoms): 4,827 to 11,294 s each on 16 vCPUs (AMD EPYC).", "single points in VASP, with any trials of other spin states, by r²SCAN+rVV10, HSE06+D3(BJ), 3 runs (74 to 75 atoms): 1,882 to 4,001 s each on 32 vCPUs (AMD EPYC, Intel Xeon).", "single points in VASP, with any trials of other spin states, by r²SCAN+rVV10 (74 atoms): 2,644 s on 16 vCPUs (AMD EPYC).", "the guest's vibrations by finite differences, in r²SCAN+rVV10, in VASP (75 atoms): 1,611 s on 16 vCPUs (AMD EPYC).", "single points in VASP, with any trials of other spin states, by r²SCAN+rVV10, rev-vdW-DF2, RPBE+D3(0), 2 runs (1 to 2 atoms): 192 to 544 s each on 8 vCPUs (AMD EPYC).", "single points in VASP, with any trials of other spin states, by r²SCAN+rVV10, HSE06+D3(BJ), 2 runs (1 to 2 atoms): 138 to 360 s each on 8 vCPUs (AMD EPYC, Intel Xeon).", "single points in VASP, with any trials of other spin states, by r²SCAN+rVV10 (1 atoms): 139 s on 8 vCPUs (AMD EPYC).", "r²SCAN+rVV10 relaxation in VASP, with any trials of other spin states (2 atoms): 203 s on 8 vCPUs (Intel Xeon)."]}